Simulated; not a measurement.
{"material": "In(101) on TaB(111) (CrB structure)", "family": "metal films on borides", "design": {"metal": "In(101)", "substrate": "TaB(111)"}, "interface": "In(101) on TaB(111) (CrB structure)", "metal_structure": "body-centred tetragonal", "model": "A clean film on a clean face, at 0 K. It is strained to a common cell with at least six of its atoms to a layer, and never to a smaller one or a multiple of that, even where the two lattices match, so it usually meets the face at many different sites. The work of adhesion is the work to part them, or twice the metal's surface energy if that is less. The contact angle follows from it by the Young–Dupré equation.", "method": "r²SCAN+rVV10 with PAW at 450 eV, in the DFT code. The learned potential PET-MAD searched for the face's reconstruction and the film's placing, and DFT relaxed the lowest that it found, with the ceramic's lower half held and the film's outer layers rigid. There is no dipole correction. Each material's crystal and surface energy, and an insulator's band edges, were calculated once beforehand, and aren't among this design's timed runs.", "check_against_measurements": {"summary": "The work of adhesion was compared with published wetting, mostly read at second hand (Samsonov 1973, Passerone 2006 and 2007, and others). Nearly all is of liquid drops, whose works were divided by 0.78, the median ratio of the liquids' measured tensions to the calculated surface energies. On 18 pairs, changes were 1.21 J/m² off, against 1.36 for predicting none. All 18 were calculated to wet fully, though 13 were measured at over 90°, perhaps on oxidised faces. Each value is then twice the metal's surface energy, whatever the substrate. With one disputed pair, Cu on TiB₂, the method is no better than predicting no change. The height is unchecked. Those pairs are all on TiB₂, ZrB₂ and HfB₂, so the other borides are unchecked, as are films of Sb, Bi and compounds.", "properties": {"work of adhesion": {"bar": "missed, with an error in a change of 1.21 J/m² where at most 0.45 was allowed, and 55% of signs right where 80% were needed", "least_change_taken_as_resolved": "1.3 J/m²"}}}, "work_of_adhesion_J_per_m2": 1.03, "work_to_part_J_per_m2": 2.28, "work_to_part_before_sides_relax_J_per_m2": 2.53, "work_to_part_by_PET_MAD_J_per_m2": 2.12, "given_back_as_sides_relax_J_per_m2": {"film": 0.14, "ceramic": 0.11}, "contact_angle_degrees": 0, "metal_surface_energy_J_per_m2": 0.52, "ceramic_surface_energy_mean_of_both_faces_J_per_m2": 3.65, "first_layer_above_highest_ceramic_atom_angstrom": 2.16, "first_layer_to_nearest_ceramic_atom": {"In–B": {"least_angstrom": 2.34, "mean_angstrom": 2.69, "film_atoms": 11, "film_atoms_near_the_least": 7, "near_means_within_angstrom": 0.35}, "In–Ta": {"least_angstrom": 2.92, "mean_angstrom": 2.99, "film_atoms": 11, "film_atoms_near_the_least": 11, "near_means_within_angstrom": 0.35}}, "in_the_top_angstrom_of_a_cell_of_the_bare_face": "2 B and 2 Ta", "area_angstrom2": 101.7, "film_principal_strains": [-0.0012, -0.0253], "angle_as_laid_between_film_shortest_in_plane_bond_and_face_shortest_repeat_degrees": 22.3, "k_mesh": [5, 2, 1], "crystals": ["TaB is indexed in Cmcm, with a = 3.272 Å, b = 8.666 Å, c = 3.150 Å, as DFT relaxed it. It started from the Crystallography Open Database's entry 2310099, which PET-MAD relaxed first."], "structure_relaxed_by_PET_MAD": {"cell_angstrom": [[-3.476, 4.393, 0.0], [-12.731, -13.178, 0.0], [0.0, 0.0, 28.856]], "elements": ["B", "B", "B", "B", "B", "Ta", "Ta", "Ta", "Ta", "Ta", "Ta", "Ta", "Ta", "Ta", "Ta", "B", "B", "B", "B", "B", "B", "B", "B", "B", "B", "Ta", "Ta", "Ta", "Ta", "Ta", "Ta", "Ta", "Ta", "Ta", "Ta", "B", "B", "B", "B", "B", "B", "B", "B", "B", "B", "Ta", "Ta", "Ta", "Ta", "Ta", "Ta", "Ta", "Ta", "Ta", "Ta", "B", "B", "B", "B", "B", "B", "B", "B", "B", "B", "Ta", "Ta", "Ta", "Ta", "Ta", "Ta", "Ta", "Ta", "Ta", "Ta", "B", "B", "B", "B", "B", "In", "In", "In", "In", "In", "In", "In", "In", "In", "In", "In", "In", "In", "In", "In", "In", "In", "In", "In", "In", "In", "In", "In", "In", "In", "In", "In", "In", "In", "In", "In", "In", "In", "In", "In", "In", "In", "In", "In", "In", "In", "In", "In", "In"], "positions_angstrom": [[-11.512, -9.247, 5.5], [-5.724, -4.854, 5.5], [-10.356, -4.854, 5.5], [-3.413, 3.931, 5.5], [-4.569, -0.462, 5.5], [-11.56, -6.908, 5.654], [-5.772, -2.515, 5.654], [-6.928, -6.908, 5.654], [-12.716, -11.3, 5.654], [-4.616, 1.878, 5.654], [-13.857, -8.632, 6.122], [-8.069, -4.24, 6.122], [-9.225, -8.632, 6.122], [-2.282, 0.153, 6.122], [-6.914, 0.153, 6.122], [-10.475, -10.647, 6.036], [-8.163, -1.862, 6.036], [-9.319, -6.254, 6.036], [-2.376, 2.531, 6.036], [-3.531, -1.862, 6.036], [-11.489, -11.541, 7.627], [-9.178, -2.756, 7.627], [-10.334, -7.149, 7.627], [-3.39, 1.636, 7.627], [-4.546, -2.756, 7.627], [-11.594, -9.162, 7.821], [-5.806, -4.769, 7.821], [-10.438, -4.769, 7.821], [-3.495, 4.016, 7.821], [-4.65, -0.377, 7.821], [-12.715, -6.524, 8.265], [-6.927, -2.131, 8.265], [-8.083, -6.524, 8.265], [-13.871, -10.916, 8.265], [-2.296, -2.131, 8.265], [-13.985, -8.538, 8.452], [-8.198, -4.145, 8.452], [-9.354, -8.538, 8.452], [-2.41, 0.248, 8.452], [-7.042, 0.248, 8.452], [-10.326, -9.424, 9.858], [-8.016, -0.639, 9.852], [-9.17, -5.033, 9.849], [-14.958, -9.424, 9.855], [-3.385, -0.641, 9.859], [-11.589, -11.443, 10.03], [-9.277, -2.659, 10.023], [-10.429, -7.052, 10.033], [-3.489, 1.732, 10.032], [-4.646, -2.657, 10.035], [-12.706, -8.803, 10.436], [-6.919, -4.414, 10.431], [-11.546, -4.409, 10.442], [-1.134, -0.021, 10.448], [-5.764, -0.017, 10.444], [-12.818, -6.419, 10.653], [-7.033, -2.028, 10.652], [-8.175, -6.428, 10.648], [-13.974, -10.817, 10.656], [-2.393, -2.033, 10.651], [-13.78, -7.298, 12.091], [-8.009, -2.919, 12.071], [-9.136, -7.316, 12.069], [-2.209, 1.466, 12.084], [-3.358, -2.917, 12.066], [-10.425, -9.328, 12.251], [-8.132, -0.541, 12.239], [-9.279, -4.954, 12.219], [-15.076, -9.326, 12.234], [-3.485, -0.568, 12.247], [-11.555, -6.682, 12.653], [-5.795, -2.293, 12.656], [-6.911, -6.683, 12.661], [-12.713, -11.064, 12.646], [-4.608, 2.085, 12.656], [-12.788, -8.68, 12.695], [-7.008, -4.304, 12.685], [-11.595, -4.307, 12.732], [-1.188, 0.085, 12.741], [-5.827, 0.085, 12.724], [-7.777, -2.035, 14.853], [-10.223, -4.118, 15.011], [-12.807, -5.872, 15.152], [-15.199, -7.862, 15.118], [-17.858, -9.601, 15.12], [-20.006, -11.741, 14.67], [-10.07, -0.262, 14.984], [-12.786, -2.596, 14.633], [-12.028, -8.894, 14.919], [-14.964, -11.06, 14.697], [-17.481, -13.207, 14.97], [-9.966, -3.87, 17.935], [-12.604, -5.834, 18.058], [-15.314, -7.878, 18.037], [-17.922, -9.921, 18.019], [-20.563, -11.917, 17.779], [-10.5, -0.724, 17.886], [-13.092, -2.701, 17.719], [-15.755, -4.685, 17.846], [-18.348, -6.688, 17.748], [-17.461, -13.115, 17.901], [-20.088, -15.04, 17.885], [-7.55, -3.51, 20.656], [-10.181, -5.506, 20.656], [-12.812, -7.503, 20.656], [-15.442, -9.499, 20.656], [-18.073, -11.496, 20.656], [-20.704, -13.493, 20.656], [-10.604, -2.312, 20.656], [-13.234, -4.308, 20.656], [-15.865, -6.305, 20.656], [-18.496, -8.301, 20.656], [-21.126, -10.298, 20.656], [-8.893, -2.071, 23.356], [-11.524, -4.068, 23.356], [-14.154, -6.064, 23.356], [-16.785, -8.061, 23.356], [-19.416, -10.058, 23.356], [-22.046, -12.054, 23.356], [-11.946, -0.873, 23.356], [-11.101, -7.262, 23.356], [-13.732, -9.259, 23.356], [-16.362, -11.256, 23.356], [-18.993, -13.252, 23.356]]}, "structure_relaxed_by_DFT": {"cell_angstrom": [[-3.476, 4.393, 0.0], [-12.731, -13.178, 0.0], [0.0, 0.0, 28.856]], "elements": ["B", "B", "B", "B", "B", "Ta", "Ta", "Ta", "Ta", "Ta", "Ta", "Ta", "Ta", "Ta", "Ta", "B", "B", "B", "B", "B", "B", "B", "B", "B", "B", "Ta", "Ta", "Ta", "Ta", "Ta", "Ta", "Ta", "Ta", "Ta", "Ta", "B", "B", "B", "B", "B", "B", "B", "B", "B", "B", "Ta", "Ta", "Ta", "Ta", "Ta", "Ta", "Ta", "Ta", "Ta", "Ta", "B", "B", "B", "B", "B", "B", "B", "B", "B", "B", "Ta", "Ta", "Ta", "Ta", "Ta", "Ta", "Ta", "Ta", "Ta", "Ta", "B", "B", "B", "B", "B", "In", "In", "In", "In", "In", "In", "In", "In", "In", "In", "In", "In", "In", "In", "In", "In", "In", "In", "In", "In", "In", "In", "In", "In", "In", "In", "In", "In", "In", "In", "In", "In", "In", "In", "In", "In", "In", "In", "In", "In", "In", "In", "In", "In"], "positions_angstrom": [[-11.512, -9.247, 5.5], [-5.724, -4.854, 5.5], [-10.356, -4.854, 5.5], [-3.413, 3.931, 5.5], [-4.569, -0.462, 5.5], [-11.56, -6.908, 5.654], [-5.772, -2.515, 5.654], [-6.928, -6.908, 5.654], [-12.716, -11.3, 5.654], [-4.616, 1.878, 5.654], [-13.857, -8.632, 6.122], [-8.069, -4.24, 6.122], [-9.225, -8.632, 6.122], [-2.282, 0.153, 6.122], [-6.914, 0.153, 6.122], [-10.475, -10.647, 6.036], [-8.163, -1.862, 6.036], [-9.319, -6.254, 6.036], [-2.376, 2.531, 6.036], [-3.531, -1.862, 6.036], [-11.489, -11.541, 7.627], [-9.178, -2.756, 7.627], [-10.334, -7.149, 7.627], [-3.39, 1.636, 7.627], [-4.546, -2.756, 7.627], [-11.594, -9.162, 7.821], [-5.806, -4.769, 7.821], [-10.438, -4.769, 7.821], [-3.495, 4.016, 7.821], [-4.65, -0.377, 7.821], [-12.715, -6.524, 8.265], [-6.927, -2.131, 8.265], [-8.083, -6.524, 8.265], [-13.871, -10.916, 8.265], [-2.296, -2.131, 8.265], [-13.985, -8.538, 8.452], [-8.198, -4.145, 8.452], [-9.354, -8.538, 8.452], [-2.41, 0.248, 8.452], [-7.042, 0.248, 8.452], [-10.332, -9.423, 9.851], [-8.021, -0.638, 9.848], [-9.175, -5.031, 9.846], [-14.962, -9.423, 9.853], [-3.39, -0.636, 9.851], [-11.608, -11.432, 10.032], [-9.299, -2.65, 10.024], [-10.449, -7.042, 10.032], [-3.509, 1.742, 10.03], [-4.666, -2.646, 10.037], [-12.714, -8.784, 10.436], [-6.929, -4.393, 10.432], [-11.558, -4.394, 10.45], [-1.143, -0.001, 10.447], [-5.773, -0.0, 10.448], [-12.832, -6.402, 10.646], [-7.049, -2.009, 10.648], [-8.188, -6.409, 10.645], [-13.989, -10.797, 10.654], [-2.406, -2.012, 10.639], [-13.806, -7.283, 12.11], [-8.03, -2.903, 12.086], [-9.153, -7.307, 12.078], [-2.226, 1.482, 12.089], [-3.375, -2.902, 12.079], [-10.438, -9.323, 12.218], [-8.146, -0.527, 12.209], [-9.282, -4.934, 12.2], [-15.088, -9.301, 12.218], [-3.493, -0.55, 12.214], [-11.576, -6.67, 12.636], [-5.814, -2.275, 12.652], [-6.934, -6.657, 12.651], [-12.733, -11.042, 12.651], [-4.634, 2.113, 12.635], [-12.812, -8.663, 12.694], [-7.023, -4.274, 12.689], [-11.617, -4.285, 12.75], [-1.21, 0.113, 12.745], [-5.853, 0.11, 12.728], [-7.77, -1.961, 14.878], [-10.182, -4.055, 15.003], [-12.777, -5.763, 15.137], [-15.121, -7.872, 15.066], [-17.878, -9.537, 15.077], [-20.049, -11.784, 14.688], [-10.182, -0.28, 14.968], [-12.84, -2.618, 14.636], [-11.997, -8.867, 14.883], [-14.992, -11.038, 14.707], [-17.434, -13.134, 14.919], [-9.871, -3.823, 17.94], [-12.539, -5.824, 18.042], [-15.26, -7.795, 18.008], [-17.862, -9.904, 17.989], [-20.502, -11.86, 17.797], [-10.384, -0.703, 17.868], [-13.017, -2.636, 17.728], [-15.691, -4.616, 17.789], [-18.28, -6.607, 17.753], [-17.402, -13.051, 17.85], [-19.986, -15.005, 17.879], [-7.62, -3.53, 20.653], [-10.25, -5.526, 20.653], [-12.881, -7.523, 20.653], [-15.512, -9.52, 20.653], [-18.142, -11.516, 20.653], [-20.773, -13.513, 20.653], [-10.673, -2.332, 20.653], [-13.304, -4.328, 20.653], [-15.934, -6.325, 20.653], [-18.565, -8.322, 20.653], [-21.196, -10.318, 20.653], [-8.962, -2.091, 23.352], [-11.593, -4.088, 23.352], [-14.224, -6.085, 23.352], [-16.854, -8.081, 23.352], [-19.485, -10.078, 23.352], [-22.116, -12.074, 23.352], [-12.016, -0.893, 23.352], [-11.17, -7.283, 23.352], [-13.801, -9.279, 23.352], [-16.432, -11.276, 23.352], [-19.062, -13.272, 23.352]]}, "work_of_adhesion_is_capped": "The calculated work to part is larger than the metal's own work of cohesion, so the work of adhesion is the latter. The work to part is the interface's, and a margin of under about 0.1 J/m² doesn't settle which would break first.", "notes_on_the_results": {"warnings": ["Relaxed from where they part, the two sides would give 2.33 J/m². The work to part is less, since a side lies lower when it's relaxed as it was first made."]}, "run_times": ["search of a film's placings with PET-MAD (124 atoms): 114 s on 16 vCPUs (AMD EPYC).", "r²SCAN+rVV10 relaxation of a slab, 5 runs (44 to 124 atoms): 65 to 433 s each on 16 vCPUs (AMD EPYC)."]}